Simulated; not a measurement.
{"formula": "MnTiV4O12", "space_group": "C2", "property": "refractive index and optical absorption", "method": {"name": "r²SCAN+U by independent particles, moved to HSE06's gap, without excitons, local fields, phonons or spin–orbit coupling", "program": "dft", "known_error": "We have no test on magnets, and in our tests on 54 other crystals with direct gaps over 1.2 eV, it missed the refractive index measured below the gap by 3% on average."}, "notes": ["In a magnet one shift for all transitions is crude, and those within an ion's own shell, which colour many such crystals, are missing.", "HSE06 can hold up moments and open a false gap in a compound that is really a metal, as many with one d electron or a mixed valence are.", "The onsets share the error of HSE06's gap. In our tests on 44 magnetic insulators of 3d metals, HSE06 missed the measured gap, mostly an edge of absorption, by 0.7 eV on average, and was usually too wide.", "The remaining notes are on the crystal's structure and ground state.", "In our tests on oxides, the gap in r²SCAN with a U missed measured ones by 0.5 eV on average, and was about as often too wide as too narrow.", "r²SCAN+U can choose the wrong magnetic order, or give one to a crystal that really has none."], "caution": "The crystal's structure or ground state is in some doubt; see the notes after the results.", "values": {"refractive_index_at_long_wavelengths": 2.16, "electronic_permittivity": 4.68, "refractive_index_at_589_nm": 2.31, "refractive_index_at_589_nm_by_polarisation": {"at 32° from c": 2.25, "at 14° from a": 2.33, "along b": 2.34}, "birefringence_at_long_wavelengths": 0.089, "birefringence_at_589_nm": 0.097, "abbe_number": null, "onset_of_direct_absorption_at_1_per_μm_eV": 2.48, "onset_above_band_gap_eV": 0.01, "onset_of_direct_absorption_at_10_per_μm_eV": 3.06, "direct_absorption_at_589_nm_per_μm": 0, "efficiency_of_an_ideal_solar_cell_0.5_μm_thick_by_direct_absorption_percent": 12.3}, "structure": {"cell": {"a": 10.503, "b": 8.955, "c": 5.562, "beta": 107.85}, "sites": [["Mn", "2a", 0, -0.0131, 0], ["Ti", "2b", 0, 0.1646, 0.5], ["V", "4c", 0.2193, 0.6828, 0.0512], ["V", "4c", 0.2197, 0.4779, 0.5696], ["O", "4c", 0.1051, 0.0189, 0.3983], ["O", "4c", 0.1082, 0.1595, 0.8615], ["O", "4c", 0.1272, 0.3224, 0.4703], ["O", "4c", 0.162, 0.5841, 0.2539], ["O", "4c", 0.1545, 0.6196, 0.7461], ["O", "4c", 0.1835, 0.8696, 1.0763]], "relaxed_in": "r²SCAN+U (U = 1.7 eV on Mn, 1.4 eV on Ti and 1 eV on V)", "starting_structure": "a calculated one from the Materials Project"}, "ground_state": {"method": "r²SCAN+U", "program": "dft", "energy_above_hull_meV_per_atom": 58, "magnetic_order": "antiferromagnetic", "kind_of_order_is_decided_in_this_method": false}, "notes_on_the_results": {"notes": ["Every transition is moved up by 1.16 eV, which makes the least direct gap 2.48 eV, as in HSE06. That is also its band gap, to within 0.02 eV.", "The transition across r²SCAN+U's least direct gap is weak: its Kane energy 2|p|²/m is 0.03 eV, as a mean over polarisations. No transition at that point up to 3.0 eV higher has a mean Kane energy of 1 eV.", "Some polarisation reaches 1 per μm at 2.48 eV, and at 2.63 eV all of them do, a spread of 0.15 eV. The first polarisation lies at 6° from a and the last nearly perpendicular to the ab plane, 78° apart.", "Up to 9 eV, the mean ε₂, smoothed by 0.1 eV, has peaks of 1.9 at 3.2 eV and 5.5 at 5.5 eV.", "The mean index rises by 0.1541 from 656 to 486 nm, for an Abbe number of 8.5, which doesn't count, since the crystal absorbs at or near those wavelengths.", "Sunlight (AM1.5G) offers 6.6 mA/cm² above the band gap of 2.47 eV, of which a film 500 nm thick on a mirror, with no reflection at its front, absorbs 6.2. With only the radiative loss of a perfect absorber with that gap, a film's efficiency would be 12.3%.", "The remaining notes are on the crystal's structure and ground state.", "The crystal's relaxation moved far from the starting structure.", "The magnetic order is undecided, since the lowest states are too close to rank with confidence.", "The gap depends on the order: in r²SCAN+U and on the same k-points, another state, with a net moment of 7.0 μB per formula unit, has a gap that is 0.27 eV narrower."]}, "run_times": {"this_property": ["HSE06 single point with band energies (36 atoms, 16 k-points, bands at 5 k-points, spin-polarised): 91 s on 16 vCPUs (AMD EPYC).", "r²SCAN+U single point with independent-particle optics (36 atoms, 84 k-points, 318 bands, k·p interpolation between the k-points, spin-polarised): 3.5 min on 16 vCPUs (AMD EPYC).", "r²SCAN+U single point with independent-particle optics (36 atoms, 84 k-points, 1 k-point for the optics, 106 empty bands, spin-polarised): 5.2 min on 16 vCPUs (Intel Xeon).", "Together these used 2.7 vCPU-hours."]}}